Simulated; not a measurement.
{"formula": "MnSO3", "space_group": "R-3", "property": "lattice thermal conductivity", "of": {"temperature_K": 300}, "method": {"name": "the phonons' Boltzmann equation with three-phonon, four-phonon and isotope scattering but none by spins, and wave-like tunnelling between branches, on forces from r²SCAN+U", "program": "The DFT code, phono3py 4.13 and FourPhonon 1.3, with our own scripts for the force constants", "known_error": "In our test of r²SCAN near 300 K on 44 crystals that are bonded in three dimensions, it lay typically 13% above single crystals' measured values and 50% above polycrystals', and one in ten was off by a factor of 2. None of those was a metal or a magnet, or held hydrogen."}, "notes": ["The conductivity is a mean over directions, for the perfect lattice as it is at 0 K, whether or not that survives to this temperature.", "The force constants were fitted to the forces in 24 randomly displaced supercells, with Born charges found by perturbation theory with PBEsol+U, on the crystal as relaxed in that, with a U of 3.9 eV on Mn.", "The forces are those of the antiferromagnetic state that was calculated, at 0 K. Heat that the spins carry is left out, and so is their scattering of phonons. That scattering would lower the lattice's part, above all where the spins are disordered. In our test at 300 K, MnF₂, MnO and MnTe, and NiO and Fe₂O₃ with a U, came out at 0.7 to 1.4 times their measured conductivities, but Cr₂O₃ at 3.4 times.", "The strongest bonds set the cubic forces' share, which says little of a loosely held atom.", "The carriers' medians are weighted by the heat that each mode carries, and that of the free path needn't be the product of the other two. These medians follow whichever modes still carry the heat, so more scattering can raise them.", "Branches are counted from the lowest at each wavevector.", "The phonons' mesh has 189 wavevectors, and a listed mode's share of the heat is that of all its equivalent wavevectors together. The modes nearest Γ also stand for the longer waves that the mesh misses, so their shares, and those of the lowest frequencies, depend on the mesh.", "Tunnelling between branches is in the conductivity, and is left out of the shares of the heat and of the medians.", "The grains' walls are taken to scatter every phonon. The values by axis within one grain have the bulk crystal's tunnelling.", "An element's sites are numbered in the order in which the structure lists them.", "The heat capacity and the diffusivity too are the vibrations' alone.", "Wavevectors q are in the reciprocal axes of the conventional cell. After ≡ comes the shortest equivalent one.", "The remaining notes are on the crystal's structure and ground state.", "In our tests on oxides of divalent Mn or Ni, the gap in r²SCAN with a U was mostly too narrow, by up to 1.8 eV.", "r²SCAN+U can choose the wrong magnetic order, or give one to a crystal that really has none."], "values": {"conductivity_W_per_m_K": 2.4, "conductivity_by_axis_W_per_m_K": {"a": 2.2, "b": 2.2, "c": 2.7}, "isotopically_pure_conductivity_W_per_m_K": 2.4, "conductivity_in_100_nm_grains_W_per_m_K": 2.0, "conductivity_by_axis_within_one_100_nm_grain_W_per_m_K": {"a": 1.9, "b": 1.9, "c": 2.2}, "frequency_below_which_heat_is_carried_in_100_nm_grains_cm-1": {"50%": 56, "90%": 163}, "percent_of_heat_by_the_lowest_three_branches_in_100_nm_grains": 76, "lattice_thermal_diffusivity_mm2_per_s": 1.0, "isochoric_heat_capacity_MJ_per_m3_K": 2.32, "heat_carriers": {"median_free_path_nm": 21, "median_speed_km_per_s": 3.0, "median_lifetime_ps": 6.1, "percent_of_heat_capacity_that_carries_half_the_heat": 0.78}, "frequency_below_which_heat_is_carried_cm-1": {"50%": 53, "90%": 141}, "percent_of_heat_by_frequency_cm-1": {"0 to 50": 41, "50 to 75": 35, "75 to 100": 8, "100 to 125": 4, "125 to 150": 2, "150 to 175": 2, "175 to 200": 2, "200 to 225": 1, "over 225": 4}, "percent_of_heat_by_branch": {"1": 33, "2": 27, "3": 21, "4": 2, "5": 2, "6": 1, "7 to 90": 15}, "modes_that_carry_the_most_heat": [{"branch": 1, "at": "q = (1/3, 0, 0)", "equivalent_wavevectors": 6, "frequency_cm-1": 26, "speed_km_per_s": 3.2, "lifetime_ps": 18, "percent_of_heat": 6.7}, {"branch": 3, "at": "q = (1/3, 0, 0)", "equivalent_wavevectors": 6, "frequency_cm-1": 52, "speed_km_per_s": 5.0, "lifetime_ps": 6.3, "percent_of_heat": 5.8}, {"branch": 2, "at": "q = (1/3, 0, 0)", "equivalent_wavevectors": 6, "frequency_cm-1": 30, "speed_km_per_s": 3.5, "lifetime_ps": 10.0, "percent_of_heat": 4.5}, {"branch": 3, "at": "q = (0, 0, 1/7)", "equivalent_wavevectors": 2, "frequency_cm-1": 32, "speed_km_per_s": 5.3, "lifetime_ps": 19, "percent_of_heat": 3.5}, {"branch": 3, "at": "q = (1/3, 0, 1/7)", "equivalent_wavevectors": 6, "frequency_cm-1": 57, "speed_km_per_s": 4.5, "lifetime_ps": 5.7, "percent_of_heat": 3.4}, {"branch": 2, "at": "q = (0, 1/3, 1/7)", "equivalent_wavevectors": 6, "frequency_cm-1": 29, "speed_km_per_s": 2.4, "lifetime_ps": 20, "percent_of_heat": 3.4}, {"branch": 1, "at": "q = (1/3, 0, 1/7)", "equivalent_wavevectors": 6, "frequency_cm-1": 35, "speed_km_per_s": 3.3, "lifetime_ps": 11, "percent_of_heat": 3.4}, {"branch": 3, "at": "q = (0, 1/3, 1/7)", "equivalent_wavevectors": 6, "frequency_cm-1": 66, "speed_km_per_s": 4.8, "lifetime_ps": 4.5, "percent_of_heat": 3.1}], "heat_capacity_weighted_anharmonic_linewidth_percent_of_frequency": 2.9, "cubic_forces_at_classical_thermal_displacements_percent_of_harmonic": 14, "four_phonon_percent_of_heat_carrying_phonons_scattering": 8, "tunnelling_percent_of_conductivity": 20}, "structure": {"cell": {"a": 12.96, "c": 8.009}, "sites": [["Mn", "18f", 0.0458, 0.2704, 0.0895], ["S", "18f", 0.0148, 0.1707, 0.6951], ["O", "18f", 0.0136, 0.7335, 0.3664], ["O", "18f", 0.0343, 0.8548, 0.1243], ["O", "18f", 0.0897, 0.8488, 0.7211]], "relaxed_in": "r²SCAN+U (U = 1.7 eV on Mn)", "starting_structure": "a measured one from the Crystallography Open Database"}, "ground_state": {"method": "r²SCAN+U", "program": "dft", "energy_above_hull_meV_per_atom": 89, "magnetic_order": "antiferromagnetic"}, "notes_on_the_results": {"notes": ["The conductivity would be 7% higher without four-phonon scattering, and unchanged in the relaxation-time approximation.", "Our own correction for the longest sound waves, which phono3py's mesh samples poorly, gives 14% of the conductivity.", "Tunnelling isn't calculated again for the mean values without four-phonon scattering, with one isotope of each element and in grains, but is held at 0.48 W/(m K).", "By the fitted force constants, the lowest optical mode at Γ is 85 cm⁻¹, with 66% of its kinetic energy on Mn, 23% on O (11% on O3) and 11% on S; and the lowest mode of the waves that double the cell, at q = (0, 1/2, 1) ≡ (1/2, 1/2, 0), is 45 cm⁻¹, with 42% of its kinetic energy on Mn, 35% on O (14% on O1 and 11% on O2) and 23% on S.", "A separate calculation of its harmonic spectrum, by frozen waves, found no imaginary mode at its own wavevectors."]}, "run_times": {"this_property": ["Drawing of randomly displaced supercells: 5 s on 4 vCPUs (AMD EPYC).", "r²SCAN+U single point, 28 runs (spin-polarised): from 37 s (180 atoms, 2 k-points) to 5.7 min (300 atoms, 4 k-points) on 16 vCPUs (AMD EPYC), summing to 44 min.", "PBEsol+U single point, 2 runs (60 atoms, spin-polarised): 11 s (3×3×3 k-mesh) and 20 s (54 k-points) on 16 vCPUs (AMD EPYC).", "PBEsol+U relaxation (60 atoms, 3×3×3 k-mesh, spin-polarised, 6 steps): 28 s on 16 vCPUs (AMD EPYC).", "PBEsol+U single point with band energies, 2 runs (60 atoms, 54 k-points, spin-polarised): 63 s (bands at 41 k-points) and 1.9 min (bands at 70 k-points) on 16 vCPUs (AMD EPYC).", "PBEsol+U DFPT permittivity and Born charges with their ground state (60 atoms, 3×3×3 k-mesh, spin-polarised): 24 min on 16 vCPUs (AMD EPYC).", "phono3py and FourPhonon, phonon Boltzmann transport with three-phonon scattering and randomly sampled four-phonon processes, after a fit of force constants to given forces (30 atoms, 189 three-phonon q-points): 6.2 min on 16 vCPUs (Intel Xeon).", "Together these used 21 vCPU-hours."]}}